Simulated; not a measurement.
{"formula": "Zr2VAg", "space_group": "P4/mmm", "property": "Bader charges", "method": {"name": "r²SCAN, with Bader's analysis of the density", "program": "our DFT code", "known_error": "In our tests on over 100 crystals, our DFT code's and VASP's mean charges of an element differed by 0.01 e in the median, and by about 0.3 e at most, in perchlorates, where our DFT code's match a calculation with all the electrons."}, "notes": ["A Bader charge is not an oxidation state: in a salt it's usually smaller, and in an alloy it also counts how the atoms share the space.", "Our own script averages the atoms' charges, and gives any maximum of the density on a bond between two like atoms of a non-metal or metalloid to those atoms.", "Electrons between the atoms, as in an electride, count as an atom's unless the density has a maximum there.", "The remaining notes are on the crystal's structure and ground state.", "r²SCAN can give a metal moments that are too large, or that the real one lacks, and can choose the wrong order."], "values": {"mean_charges_e": {"Zr": 0.84, "V": -0.54, "Ag": -1.15}, "mean_basin_volumes_Å3": {"Zr": 18.0, "V": 18.6, "Ag": 23.8}}, "structure": {"cell": {"a": 3.319, "c": 7.115}, "sites": [["Zr", "2g", 0, 0, 0.2338], ["V", "1c", 0.5, 0.5, 0], ["Ag", "1d", 0.5, 0.5, 0.5]], "relaxed_in": "r²SCAN", "starting_structure": "a calculated one from the Alexandria database"}, "ground_state": {"method": "r²SCAN", "program": "our DFT code", "energy_above_hull_meV_per_atom": 51, "magnetic_order": "antiferromagnetic"}, "run_times": {"this_property": ["Our DFT code, r²SCAN single point with Bader charges (8 atoms, 1,350 k-points, spin-polarised): 22 s on 16 vCPUs (AMD EPYC)."]}}